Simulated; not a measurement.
{"formula": "Ti6MoCo5", "space_group": "Cmmm", "property": "magnetic ground state among collinear orders", "method": {"name": "r²SCAN", "program": "dft", "known_error": "On metals of V to Ni other than oxides and halides in our tests, it told rightly whether a magnet has a net moment or is an antiferromagnet in 82 of 96, made strong magnets' net moments 14% too large on average, and gave moments to 13 of 22 that have no magnetic order. Its competing phases and elements may have used any of our builds. Put on one zero, their energies agreed within 0.13 meV per atom in nine of ten, but about one magnetic run in fifty ended in another state."}, "notes": ["The moments are spins alone, and a site's is that within a sphere whose radius is about 0.4 of its atom's shortest bond.", "A label such as Ti1 counts that element's sites, in the structure's order.", "The polarisation is averaged over about 0.1 eV.", "Moments that are too large can reverse the polarisation's sign, as they do in iron.", "r²SCAN puts the magnetic metals Cr, Fe and Co too low in energy beside many of their compounds, so one that has been made can seem unstable, most of all where that element is among its competing phases.", "In our tests r²SCAN made most magnetic metals' net moments too large, a few by over half. A weak moment can be several times too large, and even a large one may not be real."], "caution": "Some of these results are doubtful; see the notes after them.", "structure": {"cell": {"a": 4.266, "b": 12.786, "c": 6.02}, "sites": [["Ti", "4k", 0, 0, 0.2532], ["Ti", "8n", 0, 0.3321, 0.2512], ["Mo", "2b", 0.5, 0, 0], ["Co", "2c", 0.5, 0, 0.5], ["Co", "4i", 0, 0.1694, 0], ["Co", "4j", 0, 0.1671, 0.5]], "relaxed_in": "r²SCAN", "starting_structure": "a guess, made by putting other elements into a known structure and scaling its cell"}, "values": {"magnetic_order": "ferromagnetic", "kind_of_order_is_decided_in_this_method": true, "net_moment_μB_per_formula_unit": 3.09, "magnetisation_T": 0.22, "site_moments_μB": {"Ti1": -0.28, "Ti2": -0.32, "Mo": 0.06, "Co1": 1.22, "Co2": 1.26, "Co3": 1.34}, "spin_polarisation_at_fermi_level_percent": 61, "list_of_orders": [{"order": "parallel spins", "energy_meV_per_magnetic_atom": 0}, {"order": "spins opposed in 1/4 of the Co2–Co2 pairs at 2.97 Å and none of the Co2–Co3 pairs at 3.01 Å", "energy_meV_per_magnetic_atom": 38}, {"order": "spins opposed in none of the Co2–Co2 pairs at 2.97 Å and half of the Co2–Co3 pairs at 3.01 Å", "energy_meV_per_magnetic_atom": 40}, {"order": "spins opposed in all of the Co2–Co2 pairs at 2.97 Å and none of the Co2–Co3 pairs at 3.01 Å", "energy_meV_per_magnetic_atom": 50}]}, "ground_state": {"method": "r²SCAN", "program": "dft", "energy_above_hull_meV_per_atom": 10}, "notes_on_the_results": {"notes": ["By their coarse meshes of k-points, the list's energies can be several meV off.", "The opposed moments on Ti are too small to count in the order's name, and over 0.5 μB they would make it ferrimagnetic.", "This is the lowest state found from 28 collinear starts. The list's distances and energies, per Co, are from rougher runs with fewer k-points, on the structure relaxed from parallel spins. With the two compared states relaxed and with the full k-points, the best other state of short period (spins opposed in none of the Co2–Co2 pairs at 2.97 Å and half of Co2–Co3 at 3.01 Å) lies 38 meV per Co higher. An order that turns over less often, as with two layers up and two down, or unevenly, as with one spin in four, lies closer to parallel spins, at +35 meV per Co with the full k-points, but isn't counted as the best other state. The list leaves out further states, from +53 up."]}}